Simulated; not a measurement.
{"formula": "LiNi(SO4)F", "space_group": "P-1", "property": "effective masses", "method": {"name": "r²SCAN+U without spin–orbit coupling or phonons, as the bare bands' conductivity masses, averaged over each edge's carriers at 300 K", "program": "The DFT code and BoltzTraP2 26.3.1"}, "notes": ["A carrier's mass is the harmonic mean over directions.", "The distance to the next band is the least at one k-point, among the states within 0.1 eV of the edge.", "The moments are held in their order, which a real crystal may have lost at 300 K. Another order, even of nearly the same energy, can halve or double a heavy mass.", "Values are capped at 50 mₑ. A heavier mass is only rough, and the interpolation's noise can make it far too light.", "These masses can depend strongly on the U, and with the same U two codes differed by a quarter in one of our tests. Real carriers in such a crystal may hop as small polarons, which are left out.", "The remaining notes are on the crystal's structure and ground state.", "In our tests on oxides of divalent Mn or Ni, the gap in r²SCAN with a U was mostly too narrow, by up to 1.8 eV.", "r²SCAN+U can choose the wrong magnetic order, or give one to a crystal that really has none."], "caution": "Some of these results are doubtful; see the notes after them.", "structure": {"cell": {"a": 5.122, "b": 5.377, "c": 7.135, "alpha": 106.87, "beta": 107.74, "gamma": 98.75}, "sites": [["Li", "2i", 0.2793, 0.6451, 0.2957], ["Ni", "1a", 0, 0, 0], ["Ni", "1b", 0, 0, 0.5], ["S", "2i", 0.3239, 0.6456, 0.7531], ["O", "2i", 0.0921, 0.6507, 0.8373], ["O", "2i", 0.2849, 0.7875, 0.6006], ["O", "2i", 0.3167, 0.3619, 0.6419], ["O", "2i", 0.3977, 0.2353, 0.0746], ["F", "2i", 0.1238, 0.917, 0.2583]], "relaxed_in": "r²SCAN+U (U = 2.4 eV on Ni)", "starting_structure": "a calculated one from the Open Quantum Materials Database"}, "values": {"electron_mass_mₑ": 30, "electron_masses_by_direction_mₑ": {"at 35° from the normal to the bc plane": 14, "at 40° from a": 46, "at 8° from c": "over 50"}, "electron_density_of_states_mass_mₑ": 22, "effective_density_of_conduction_states_at_300_K_per_cm3": 2.6e+21, "distance_to_the_next_conduction_band_of_its_spin_eV": 0.01, "hole_mass_mₑ": 7.0, "hole_masses_by_direction_mₑ": {"at 18° from the normal to the bc plane": 4.4, "at 14° from b": 7.7, "at 18° from c": 13}, "hole_density_of_states_mass_mₑ": 8.3, "effective_density_of_valence_states_at_300_K_per_cm3": 6e+20, "distance_to_the_next_valence_band_of_its_spin_eV": 0.01}, "ground_state": {"method": "r²SCAN+U", "program": "dft", "energy_above_hull_meV_per_atom": 1, "magnetic_order": "antiferromagnetic"}, "notes_on_the_results": {"notes": ["Electrons: 13.5 mₑ at 35° from the normal to the bc plane, 46.5 at 40° from a and 240 at 8° from c, with a harmonic mean of 30.1. Their density-of-states mass, with all bands and valleys, is 21.9 mₑ. At the edge's own wavevector, the next band of its spin lies 0.07 eV higher. Among the states within 0.1 eV of the edge, that vertical distance falls to about 0.01 eV.", "The magnetic cell is twice as large as the crystal's primitive cell. That folds the bands, so the next band can be the same one, brought from another wavevector."], "on_the_method": {"known_error": "We have no test on magnets or on bands as narrow as its electrons' and holes', whose masses depend strongly on the functional and the U, and whose real carriers often hop as small polarons."}}, "run_times": {"this_property": ["r²SCAN+U single point with band energies, 5 runs (32 atoms, 135 k-points, spin-polarised): from 27 s (bands at 1 k-point) to 86 s (bands at 320 k-points) on 16 vCPUs (AMD EPYC), summing to 5.4 min.", "BoltzTraP2, band interpolation and Boltzmann transport (32 atoms, 26 bands, 351 irreducible k-points): 9 s on 4 vCPUs (AMD EPYC).", "Together these used 87 vCPU-minutes."]}}